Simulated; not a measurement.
{"formula": "Ni5Pd7", "space_group": "C2/m", "property": "electric field gradients and quadrupole couplings", "method": {"name": "r²SCAN", "program": "our DFT code", "known_error": "In our tests on 74 crystals, none a known magnet or with a U, 83 quadrupole couplings lay typically 10% from the measured ones, but small ones can be far off, and in four salts with nearly degenerate d orbitals Fe's Mössbauer splittings were mostly 1.6 to 3 times too large."}, "notes": ["The gradients are for atoms at rest. Vzz is the tensor's principal value of largest size. A coupling is the size of eQVzz/h, for the isotope's tabulated quadrupole moment Q (Stone, IAEA, INDC(NDS)-0833, 2021). A site's number counts its element's sites in the structure's order.", "At Pd1, Pd2, Pd3 and Pd4, a coarser mesh of k-points may change the gradient by up to a quarter, or by 0.04 × 10²¹ V/m² where it is small.", "The gradients are those of the magnetic state, whose order, uneven filling of the orbitals or slight distortion can give a site a gradient or an asymmetry that the structure's symmetry forbids. Where it makes a site's atoms differ, the largest is given. An NQR line leaves out the hyperfine field of that order, which would split it.", "The remaining notes are on the crystal's structure and ground state.", "r²SCAN can give a metal moments that are too large, or that the real one lacks, and can choose the wrong order."], "caution": "Some of these results are doubtful; see the notes after them.", "structure": {"cell": {"a": 13.602, "b": 2.717, "c": 10.763, "beta": 126.01}, "sites": [["Ni", "2a", 0, 0, 0], ["Ni", "4i", 0.0013, 0, 0.2626], ["Ni", "4i", 0.3295, 0, 0.4958], ["Pd", "2c", 0, 0, 0.5], ["Pd", "4i", 0.3305, 0, 0.2496], ["Pd", "4i", 0.345, 0, 0.7461], ["Pd", "4i", 0.3473, 0, 0.011]], "relaxed_in": "r²SCAN", "starting_structure": "a calculated one from the Alexandria database"}, "values": {"sites": {"Ni1": {"Vzz_1e21_V_per_m2": 2.39, "asymmetry": 0.15, "Vzz_axis": "at 40° to its shortest bond (to Pd)", "isotope": "61Ni", "quadrupole_coupling_size_MHz": 9.36, "highest_NQR_line_MHz": 4.7}, "Ni2": {"Vzz_1e21_V_per_m2": 1.11, "asymmetry": 0.37, "Vzz_axis": "at 56° to its shortest bond (to Pd)", "isotope": "61Ni", "quadrupole_coupling_size_MHz": 4.35, "highest_NQR_line_MHz": 2.23}, "Ni3": {"Vzz_1e21_V_per_m2": -1.55, "asymmetry": 0.58, "Vzz_axis": "at 67° to its shortest bond (to Pd)", "isotope": "61Ni", "quadrupole_coupling_size_MHz": 6.07, "highest_NQR_line_MHz": 3.2}, "Pd1": {"Vzz_1e21_V_per_m2": 5.4, "asymmetry": 0.27, "isotope": "105Pd", "quadrupole_coupling_size_MHz": 86.1, "highest_NQR_line_MHz": 25.5}, "Pd2": {"Vzz_1e21_V_per_m2": 2.7, "asymmetry": 0.56, "isotope": "105Pd", "quadrupole_coupling_size_MHz": 43.1, "highest_NQR_line_MHz": 12.2}, "Pd3": {"Vzz_1e21_V_per_m2": -1.44, "asymmetry": 0.66, "isotope": "105Pd", "quadrupole_coupling_size_MHz": 23.0, "highest_NQR_line_MHz": 6.45}, "Pd4": {"Vzz_1e21_V_per_m2": 2.49, "asymmetry": 0.35, "isotope": "105Pd", "quadrupole_coupling_size_MHz": 39.8, "highest_NQR_line_MHz": 11.7}}}, "ground_state": {"method": "r²SCAN", "program": "our DFT code", "energy_above_hull_meV_per_atom": 32, "magnetic_order": "ferromagnetic"}, "notes_on_the_results": {"notes": ["At Ni2, a coarser mesh of k-points changes the gradient by 5%.", "By Löwdin's projections, Ni1's d orbitals hold 8.69 electrons, and dxy + dx²−y² − (dxz + dyz)/2 − dz² is +0.11, with z along the axis of Vzz; Ni2's d orbitals hold 8.67 electrons, and dxy + dx²−y² − (dxz + dyz)/2 − dz² is +0.04, with z along the axis of Vzz; Ni3's d orbitals hold 8.69 electrons, and dxy + dx²−y² − (dxz + dyz)/2 − dz² is −0.04, with z along the axis of Vzz. These counts move charge from anions to cations, so they compare only between sites with like neighbours, and to about 0.03 electron. A positive imbalance makes Vzz more positive, but uneven p orbitals, which aren't counted, often outweigh it.", "The gradient at Pd1, Pd2, Pd3 and Pd4 is what is left of large parts that cancel. In our repeats of gradients over 0.3 × 10²¹ V/m² that passed our other checks, our DFT code's and VASP's sizes differed by over a quarter at 3 of 36 sites of Pd and 12 of 55 of Pt.", "The gradient at Ni1, Ni2 and Ni3 is less sure than the known error says. In our repeats of gradients over 0.3 × 10²¹ V/m² that passed our other checks, our DFT code's and VASP's sizes differed by over a quarter at 17 of 48 sites of Ni and 12 of 44 of Ir, against 4% of all others."]}, "run_times": {"this_property": ["Our DFT code, r²SCAN single point with electric field gradients, 2 runs (12 atoms, spin-polarised): 1.9 min (625 k-points) and 3.2 min (1,152 k-points) on 16 vCPUs (AMD EPYC).", "Our DFT code, r²SCAN single point (12 atoms, 640 k-points, spin-polarised): 2.1 min on 16 vCPUs (AMD EPYC).", "Together these used 1.9 vCPU-hours."]}}